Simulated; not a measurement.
{"formula": "Ba2ZnNpO6", "space_group": "Fm-3m", "property": "magnetic ordering temperature, exchange couplings and magnons", "method": {"name": "r²SCAN+U (U = 1 eV on Np) fit to collinear orders' energies, with a classical Monte Carlo", "program": "The DFT code and UppASD 6.0.2", "known_error": "Our tests had too few crystals with such spins to give its error."}, "notes": ["These values belong to the calculated collinear order, which may well not be the real one, and another order would have others.", "The couplings are from the energies of collinear orders, with the relaxed crystal held. 10 runs were made, in cells of up to 40 atoms. The k-meshes have 16 to 36 points.", "The Curie–Weiss temperature is much rougher than an ordering temperature, and can have the wrong sign where couplings compete.", "With the same couplings, quantum spins S would have mean-field and Curie–Weiss temperatures (S + 1)/S times as large as these classical ones.", "With a U the couplings and magnons may still be too strong. Classical spins order too low, which can hide that in the temperature.", "The remaining notes are on the crystal's structure and ground state.", "The ground state's moments on neptunium are the spins alone, without the orbital moments that spin–orbit coupling brings. The real moments on neptunium, and their order, may be quite different, or they may vanish.", "With spin–orbit coupling a gap in r²SCAN+U is usually too narrow, so it needn't be nearer the real one than the gap without.", "r²SCAN+U can choose the wrong magnetic order, or give one to a crystal that really has none."], "caution": "Some of these results are doubtful; see the notes after them.", "values": {"neel_temperature_K": null}, "structure": {"cell": {"a": 8.361}, "sites": [["Ba", "8c", 0.25, 0.25, 0.25], ["Zn", "4a", 0, 0, 0], ["Np", "4b", 0.5, 0.5, 0.5], ["O", "24e", 0.2531, 0, 0]], "relaxed_in": "r²SCAN+U (U = 1 eV on Np)", "starting_structure": "a calculated one from the Alexandria database"}, "ground_state": {"method": "r²SCAN+U", "program": "dft", "energy_above_hull_meV_per_atom": 0, "magnetic_order": "antiferromagnetic"}, "notes_on_the_results": {"notes": ["Because of the f moments of Np, none of the figures below is given as a value.", "They are fitted to E = −Σ J e·e over pairs of unit vectors, so a positive J favours parallel spins. There are 2 couplings, out to 8.4 Å, which take in those of longer bonds. The fit misses the energies by 0.00 meV per spin, where those energies span 4.2 meV per spin. The spins are Np 1.0 μB, by the orders' net moments. Spin–orbit coupling is left out, and the functional describes the f moments of Np badly, so what follows may be far from the truth.", "The chief couplings in meV, each with the first atom's number of such neighbours and how their spins lie: Np–Np −0.52 (12 at 5.91 Å, 67% opposed), −0.01 (6 at 8.36 Å, parallel).", "All of one atom's couplings add up to: Np +2.01 meV. In such a sum each counts as positive where it favours this order. In the model, parallel spins lie 4.2 meV per spin above this order, with the structure held.", "Cooled in UppASD, the model ends in another collinear order, 0.02 meV per spin below this order. That gain is 2.1% of the cooled state's energy. In that state the Np–Np pairs at 5.91 Å that are opposed in this order have a mean cosine of −0.50, and the Np–Np pairs at 5.91 Å that are parallel in this order have a mean cosine of 0.00.", "In a classical Monte Carlo (UppASD) the cooled state orders at 2.8 K, against 7.9 K in mean field. That state isn't the collinear order that was calculated. The Curie–Weiss temperature is −24 K for these classical spins."]}, "run_times": {"this_property": ["r²SCAN+U single point, 6 runs (spin-polarised): from 35 s (20 atoms, 36 k-points) to 91 s (40 atoms, 16 k-points) on 4 vCPUs (Intel Xeon), summing to 5.8 min.", "r²SCAN+U single point, 4 runs (40 atoms, 16 k-points, spin-polarised): 25 to 41 s each on 16 vCPUs (Intel Xeon), summing to 2.3 min.", "UppASD, classical Heisenberg Monte Carlo temperature scan with the model's ground state (2 spins and 18 couplings per cell, supercells of some thousands of spins): 25 s on 16 vCPUs (Intel Xeon).", "Together these used 67 vCPU-minutes."]}}